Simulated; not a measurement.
{"formula": "AgIrF5", "space_group": "C2/c", "property": "infrared spectrum", "method": {"name": "r²SCAN, from the harmonic vibrations at Γ and the Born charges, with those charges from Berry phases, and with the electronic permittivity in HSE06", "program": "dft", "known_error": "In our tests of r²SCAN on 200 measured infrared and Raman lines of 41 crystals, half of the frequencies were within 1.6% and nine in ten within 7%, soft ones worst, but no intensity was compared with a measurement; none of those tests was on a magnet."}, "notes": ["In our tests HSE06's electronic permittivity was 5% below the measured one in MnO, and 7 to 25% below PBEsol+U's in four oxides.", "By symmetry, the optical modes are 8Ag + 10Bg, seen in Raman spectra alone; and 10Au + 11Bu, seen in infrared spectra alone.", "Only a few kinds of bond are examined in naming a mode's motion, so it may also stretch others.", "The lines are at their harmonic, transverse frequencies. Stability away from Γ wasn't calculated. Intensities are areas, averaged over directions and for a mole of the formula as it's written. A relative one has the largest as 100, and is null where symmetry forbids the line. Brackets give the direction of the field that is absorbed. Only the main shares of the kinetic energy are given.", "The values leave out spin–orbit coupling.", "The remaining notes are on the crystal's structure and ground state.", "The magnetic orders were compared without spin–orbit coupling, which is strong on Ir, and can change which is lowest.", "r²SCAN can choose the wrong magnetic order, or give one to a crystal that really has none."], "caution": "Some of these results are doubtful; see the notes after them.", "values": {"infrared_active_lines": 21, "strongest_line_cm-1": 553, "its_intensity_km_per_mol": 492, "total_intensity_km_per_mol": 1573, "highest_polar_longitudinal_frequency_cm-1": 633, "lines": [{"frequency_cm-1": 40, "symmetry": "Bg", "relative_intensity": null, "raman_active": true, "kinetic_energy": "F 65%, Ag 35%"}, {"frequency_cm-1": 67, "symmetry": "Bg", "relative_intensity": null, "raman_active": true, "kinetic_energy": "F 52%, Ag 48%"}, {"frequency_cm-1": 72, "symmetry": "Au (∥ b)", "relative_intensity": 3, "raman_active": false, "kinetic_energy": "Ag 71%, Ir 19%"}, {"frequency_cm-1": 75, "symmetry": "Ag", "relative_intensity": null, "raman_active": true, "kinetic_energy": "Ag 95%"}, {"frequency_cm-1": 79, "symmetry": "Bu (⊥ b)", "relative_intensity": 1, "raman_active": false, "kinetic_energy": "Ir 42%, Ag 42%, F 16%"}, {"frequency_cm-1": 93, "symmetry": "Bg", "relative_intensity": null, "raman_active": true, "kinetic_energy": "F 89%"}, {"frequency_cm-1": 96, "symmetry": "Au (∥ b)", "relative_intensity": 0, "raman_active": false, "kinetic_energy": "Ir 72%, F 28%"}, {"frequency_cm-1": 102, "symmetry": "Bu (⊥ b)", "relative_intensity": 3, "raman_active": false, "kinetic_energy": "Ir 43%, Ag 37%, F 20%"}, {"frequency_cm-1": 108, "symmetry": "Ag", "relative_intensity": null, "raman_active": true, "kinetic_energy": "F 99%"}, {"frequency_cm-1": 114, "symmetry": "Bg", "relative_intensity": null, "raman_active": true, "kinetic_energy": "Ag 74%, F 26%"}, {"frequency_cm-1": 116, "symmetry": "Bu (⊥ b)", "relative_intensity": 5, "raman_active": false, "kinetic_energy": "Ag 62%, Ir 28%"}, {"frequency_cm-1": 129, "symmetry": "Bg", "relative_intensity": null, "raman_active": true, "kinetic_energy": "F 73%, Ag 27%"}, {"frequency_cm-1": 135, "symmetry": "Ag", "relative_intensity": null, "raman_active": true, "kinetic_energy": "F 97%"}, {"frequency_cm-1": 164, "symmetry": "Au (∥ b)", "relative_intensity": 0, "raman_active": false, "kinetic_energy": "Ir 65%, F 34%"}, {"frequency_cm-1": 165, "symmetry": "Ag", "relative_intensity": null, "raman_active": true, "kinetic_energy": "F 100%"}, {"frequency_cm-1": 187, "symmetry": "Bg", "relative_intensity": null, "raman_active": true, "kinetic_energy": "F 96%"}, {"frequency_cm-1": 191, "symmetry": "Bu (⊥ b)", "relative_intensity": 1, "raman_active": false, "kinetic_energy": "F 93%"}, {"frequency_cm-1": 210, "symmetry": "Au (∥ b)", "relative_intensity": 5, "raman_active": false, "kinetic_energy": "F 90%"}, {"frequency_cm-1": 235, "symmetry": "Au (∥ b)", "relative_intensity": 0, "raman_active": false, "kinetic_energy": "F 98%"}, {"frequency_cm-1": 241, "symmetry": "Ag", "relative_intensity": null, "raman_active": true, "kinetic_energy": "F 100%"}, {"frequency_cm-1": 241, "symmetry": "Bu (⊥ b)", "relative_intensity": 2, "raman_active": false, "kinetic_energy": "F 97%"}, {"frequency_cm-1": 246, "symmetry": "Bg", "relative_intensity": null, "raman_active": true, "kinetic_energy": "F 99%"}, {"frequency_cm-1": 255, "symmetry": "Bu (⊥ b)", "relative_intensity": 2, "raman_active": false, "kinetic_energy": "F 96%"}, {"frequency_cm-1": 268, "symmetry": "Bu (⊥ b)", "relative_intensity": 3, "raman_active": false, "kinetic_energy": "F 82%, Ir 17%"}, {"frequency_cm-1": 273, "symmetry": "Bu (⊥ b)", "relative_intensity": 4, "raman_active": false, "kinetic_energy": "F 86%"}, {"frequency_cm-1": 289, "symmetry": "Au (∥ b)", "relative_intensity": 0, "raman_active": false, "kinetic_energy": "F 88%"}, {"frequency_cm-1": 300, "symmetry": "Au (∥ b)", "relative_intensity": 0, "raman_active": false, "kinetic_energy": "F 81%, Ir 19%"}, {"frequency_cm-1": 358, "symmetry": "Ag", "relative_intensity": null, "raman_active": true, "kinetic_energy": "F 100%"}, {"frequency_cm-1": 472, "symmetry": "Au (∥ b)", "relative_intensity": 2, "raman_active": false, "kinetic_energy": "F 86%", "motion": "stretches Ir–F"}, {"frequency_cm-1": 548, "symmetry": "Bu (⊥ b)", "relative_intensity": 13, "raman_active": false, "kinetic_energy": "F 86%", "motion": "stretches Ir–F"}, {"frequency_cm-1": 550, "symmetry": "Au (∥ b)", "relative_intensity": 38, "raman_active": false, "kinetic_energy": "F 81%, Ir 19%", "motion": "stretches Ir–F"}, {"frequency_cm-1": 553, "symmetry": "Bu (⊥ b)", "relative_intensity": 100, "raman_active": false, "kinetic_energy": "F 83%, Ir 17%", "motion": "stretches Ir–F"}, {"frequency_cm-1": 560, "symmetry": "Bu (⊥ b)", "relative_intensity": 94, "raman_active": false, "kinetic_energy": "F 83%, Ir 17%", "motion": "stretches Ir–F"}, {"frequency_cm-1": 563, "symmetry": "Ag", "relative_intensity": null, "raman_active": true, "kinetic_energy": "F 100%", "motion": "stretches Ir–F"}, {"frequency_cm-1": 565, "symmetry": "Au (∥ b)", "relative_intensity": 43, "raman_active": false, "kinetic_energy": "F 81%, Ir 19%", "motion": "stretches Ir–F"}, {"frequency_cm-1": 569, "symmetry": "Bg", "relative_intensity": null, "raman_active": true, "kinetic_energy": "F 100%", "motion": "stretches Ir–F"}, {"frequency_cm-1": 576, "symmetry": "Bg", "relative_intensity": null, "raman_active": true, "kinetic_energy": "F 100%", "motion": "stretches Ir–F"}, {"frequency_cm-1": 593, "symmetry": "Bg", "relative_intensity": null, "raman_active": true, "kinetic_energy": "F 100%", "motion": "stretches Ir–F"}, {"frequency_cm-1": 598, "symmetry": "Ag", "relative_intensity": null, "raman_active": true, "kinetic_energy": "F 100%", "motion": "stretches Ir–F"}]}, "structure": {"cell": {"a": 8.823, "b": 9.893, "c": 6.282, "beta": 126.71}, "sites": [["Ag", "4e", 0, 0.1277, 0.25], ["Ir", "4c", 0.25, 0.25, 0], ["F", "4e", 0, 0.6595, 0.25], ["F", "8f", 0.1422, 0.084, 0.0154], ["F", "8f", 0.25, 0.3068, 0.2933]], "relaxed_in": "r²SCAN", "starting_structure": "a guess, made by putting other elements into another crystal's structure, and relaxing or resizing it with learned potentials"}, "ground_state": {"method": "r²SCAN", "program": "dft", "energy_above_hull_meV_per_atom": 0, "magnetic_order": "antiferromagnetic", "kind_of_order_is_decided_in_this_method": false}, "notes_on_the_results": {"notes": ["The second strongest line, at 560 cm⁻¹, is 94% as strong as the strongest, so a small error could make them change places.", "The Born charges, as means over directions and each element's atoms, are 1.34 for Ag, 3.66 for Ir and −1.00 for F. A line's dipole needn't follow from the mean Born charges, since their principal values run from 2.77 to 4.44 for Ir and from −2.22 to −0.18 for F.", "The remaining notes are on the crystal's structure and ground state.", "The magnetic order is undecided, since the lowest states are too close to rank with confidence.", "Without a U, the gap in r²SCAN of a compound with moments on an open d shell can be several times too narrow."]}, "run_times": {"this_property": ["r²SCAN finite-difference Γ-point phonons with their ground state (28 atoms, 84 k-points, spin-polarised): 17 min on 16 vCPUs (AMD EPYC).", "r²SCAN single point with Berry-phase polarisation, 22 runs (28 atoms, 144 k-points, spin-polarised): 29 s to 3.3 min each on 16 vCPUs (AMD EPYC), summing to 59 min.", "HSE06 single point (28 atoms, 24 k-points, spin-polarised): 87 s on 16 vCPUs (AMD EPYC).", "HSE06 DFPT permittivity and Born charges with their ground state (28 atoms, 24 k-points, further k-points of its own for the field's response, spin-polarised): 19 min on 32 vCPUs (AMD EPYC).", "Together these used 30 vCPU-hours."]}}